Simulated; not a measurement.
{"formula": "Ag5Al7", "space_group": "Amm2", "property": "Bader charges", "method": {"name": "r²SCAN, with Bader's analysis of the density", "program": "our DFT code", "known_error": "In our tests on over 100 crystals, our DFT code's and VASP's mean charges of an element differed by 0.01 e in the median, and by about 0.3 e at most, in perchlorates, where our DFT code's match a calculation with all the electrons."}, "notes": ["Sites are numbered by element in the order of the structure's list, and are given only where an element's atoms differ by 0.05 e or more.", "A Bader charge is not an oxidation state: in a salt it's usually smaller, and in an alloy it also counts how the atoms share the space.", "Our own script averages the atoms' charges, and gives any maximum of the density on a bond between two like atoms of a non-metal or metalloid to those atoms.", "Electrons between the atoms, as in an electride, count as an atom's unless the density has a maximum there."], "structure": {"cell": {"a": 3.932, "b": 6.016, "c": 16.64}, "sites": [["Ag", "2a", 0, 0, 0], ["Ag", "2a", 0, 0, 0.1712], ["Ag", "2a", 0, 0, 0.5025], ["Ag", "4e", 0.5, 0.2489, 0.4085], ["Al", "2a", 0, 0, 0.3337], ["Al", "2a", 0, 0, 0.6651], ["Al", "2a", 0, 0, 0.8328], ["Al", "4e", 0.5, 0.2448, 0.745], ["Al", "4e", 0.5, 0.2465, 0.0782]], "relaxed_in": "r²SCAN", "starting_structure": "a calculated one from the Alexandria database"}, "values": {"mean_charges_e": {"Ag": -0.83, "Al": 0.59}, "charges_of_unlike_sites_e": {"Ag1": -0.6, "Ag2": -1.14, "Ag3": -0.78, "Ag4": -0.8, "Al1": 0.89, "Al2": 0.26, "Al3": 0.63, "Al4": 0.42, "Al5": 0.75}, "mean_basin_volumes_Å3": {"Ag": 20.4, "Al": 13.6}}, "ground_state": {"method": "r²SCAN", "program": "our DFT code", "energy_above_hull_meV_per_atom": 36, "magnetic_order": "none"}, "run_times": {"this_property": ["Our DFT code, r²SCAN single point with Bader charges (12 atoms, 432 k-points): 50 s on 4 vCPUs (AMD EPYC)."]}}